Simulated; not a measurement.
{"formula": "CuNiMnTe3", "space_group": "P2_1/m", "property": "magnetic ground state among collinear orders", "method": {"name": "r²SCAN+rVV10", "program": "dft", "known_error": "On metals of V to Ni other than oxides and halides in our tests, it told rightly whether a magnet has a net moment or is an antiferromagnet in 82 of 96, made strong magnets' net moments 14% too large on average, and gave moments to 13 of 22 that have no magnetic order. Its competing phases and elements may have used any of our builds. Put on one zero, their energies agreed within 0.13 meV per atom in nine of ten, but about one magnetic run in fifty ended in another state."}, "notes": ["The moments are spins alone, and a site's is that within a sphere whose radius is about 0.4 of its atom's shortest bond.", "A label such as Te1 counts that element's sites, in the structure's order.", "The values with spin–orbit coupling rest on a further run, with no atom moved and the spins started along c. All the others leave it out.", "The polarisation is averaged over about 0.1 eV.", "Moments that are too large can reverse the polarisation's sign, as they do in iron.", "In our tests, without rVV10, r²SCAN made most magnetic metals' net moments too large, a few by over half. A weak moment can be several times too large, and even a large one may not be real."], "caution": "Some of these results are doubtful; see the notes after them.", "values": {"magnetic_order": "ferrimagnetic", "kind_of_order_is_decided_in_this_method": true, "net_moment_μB_per_formula_unit": 2.95, "magnetisation_T": 0.25, "site_moments_μB": {"Cu": -0.04, "Ni": -0.48, "Mn": 3.85, "Te1": -0.06, "Te2": -0.1, "Te3": -0.11}, "spin_polarisation_at_fermi_level_percent": 28, "with_spin_orbit": {"sizes_of_spin_moments_μB": {"Ni": 0.48, "Mn": 3.85}, "net_spin_moment_μB_per_formula_unit": 2.94}, "without_it_on_the_same_k_points": {"sizes_of_spin_moments_μB": {"Ni": 0.48, "Mn": 3.85}, "net_spin_moment_μB_per_formula_unit": 2.93}, "list_of_orders": [{"order": "parallel spins on Mn with Ni opposed", "energy_meV_per_magnetic_atom": 0}, {"order": "spins opposed in none of the Mn–Mn pairs at 3.80 Å, none at 4.74 Å, all at 6.66 Å, none at 7.08 Å and none at 7.44 Å", "energy_meV_per_magnetic_atom": 14.0}, {"order": "spins opposed in none of the Mn–Mn pairs at 3.80 Å, none at 4.74 Å, none at 6.66 Å, all at 7.08 Å and all at 7.44 Å", "energy_meV_per_magnetic_atom": 18.9}, {"order": "spins opposed in none of the Mn–Mn pairs at 3.80 Å, none at 4.74 Å, all at 6.66 Å, all at 7.08 Å and all at 7.44 Å", "energy_meV_per_magnetic_atom": 28}, {"order": "spins opposed in all of the Mn–Mn pairs at 3.80 Å, half at 4.74 Å, half at 6.66 Å, half at 7.08 Å and all at 7.44 Å (0.1 μB on Ni)", "energy_meV_per_magnetic_atom": 105}]}, "structure": {"cell": {"a": 7.435, "b": 3.805, "c": 10.087, "beta": 106.36}, "sites": [["Cu", "2e", 0.0938, 0.25, 0.0844], ["Ni", "2e", 0.5429, 0.25, 0.4285], ["Mn", "2e", 0.7017, 0.25, 0.7027], ["Te", "2e", 0.0745, 0.25, 0.8241], ["Te", "2e", 0.2338, 0.25, 0.4961], ["Te", "2e", 0.4572, 0.25, 0.1707]], "relaxed_in": "r²SCAN+rVV10", "starting_structure": "a calculated one from the Open Quantum Materials Database"}, "ground_state": {"method": "r²SCAN+rVV10", "program": "dft", "energy_above_hull_meV_per_atom": 39}, "notes_on_the_results": {"notes": ["By their coarse meshes of k-points, the list's energies can be several meV off.", "This is the lowest state found from 19 collinear starts. The list's distances and energies, per Mn, are from rougher runs with fewer k-points, on the structure relaxed from parallel spins. With the two compared states relaxed and with the full k-points, the best other state whose large spins aren't parallel lies 13.6 meV per Mn higher. The list leaves out further states, from +111 up."]}}